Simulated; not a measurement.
{"formula": "MgV6O5F19", "space_group": "P1", "property": "effective masses", "method": {"name": "r²SCAN+U+rVV10 without spin–orbit coupling or phonons, as the bare bands' conductivity masses, averaged over each edge's carriers at 300 K", "program": "The DFT code and BoltzTraP2 26.3.1"}, "notes": ["A carrier's mass is the harmonic mean over directions.", "The distance to the next band is the least at one k-point, among the states within 0.1 eV of the edge.", "The moments are held in their order, which a real crystal may have lost at 300 K. Another order, even of nearly the same energy, can halve or double a heavy mass.", "Values are capped at 50 mₑ. A heavier mass is only rough, and the interpolation's noise can make it far too light.", "These masses can depend strongly on the U, and with the same U two codes differed by a quarter in one of our tests. Real carriers in such a crystal may hop as small polarons, which are left out.", "The remaining notes are on the crystal's structure and ground state.", "In our tests on five chlorides and bromides, the gap in r²SCAN with a U was up to 1.5 eV too narrow. We have tested no fluoride, whose gap may be several eV too narrow.", "r²SCAN+U+rVV10 can choose the wrong magnetic order, or give one to a crystal that really has none.", "A U can give moments to a compound with one d electron that really has none, as it does the metal SrVO₃, and VO₂, whose ions really pair."], "caution": "Some of these results are doubtful; see the notes after them.", "structure": {"cell": {"a": 5.165, "b": 5.258, "c": 14.379, "alpha": 79.8, "beta": 89.64, "gamma": 88.92}, "sites": [["Mg", "1a", 0.001, 0.013, -0.004], ["V", "1a", 0.2536, 0.3902, 0.8291], ["V", "1a", 0.261, 0.9293, 0.5166], ["V", "1a", 0.2776, 0.6209, 0.2001], ["V", "1a", 0.6918, 0.8704, 0.8254], ["V", "1a", 0.728, 0.4254, 0.5172], ["V", "1a", 0.7475, 0.1524, 0.2039], ["O", "1a", 0.4389, 0.6929, 0.4946], ["O", "1a", 0.4557, 0.0879, 0.8103], ["O", "1a", 0.4614, 0.3719, 0.177], ["O", "1a", 0.5455, 0.5877, 0.8211], ["O", "1a", 0.5565, 0.1901, 0.497], ["F", "1a", 0.0373, 0.2756, 0.547], ["F", "1a", 0.0564, 0.9441, 0.2109], ["F", "1a", 0.0551, 0.6656, 0.8632], ["F", "1a", 0.1439, 0.445, 0.7159], ["F", "1a", 0.1723, 0.087, 0.4047], ["F", "1a", 0.1714, 0.7336, 0.0697], ["F", "1a", 0.2899, 0.2558, 0.9574], ["F", "1a", 0.3168, 0.6057, 0.3223], ["F", "1a", 0.3361, 0.932, 0.6345], ["F", "1a", 0.5601, 0.8683, 0.1742], ["F", "1a", 0.6563, 0.4422, 0.6347], ["F", "1a", 0.6875, 0.0635, 0.3218], ["F", "1a", 0.7019, 0.8286, 0.9569], ["F", "1a", 0.8299, 0.221, 0.0738], ["F", "1a", 0.8276, 0.5696, 0.4054], ["F", "1a", 0.848, 0.9345, 0.7177], ["F", "1a", 0.944, 0.1606, 0.8597], ["F", "1a", 0.9513, 0.4373, 0.2204], ["F", "1a", 0.9566, 0.7817, 0.543]], "relaxed_in": "r²SCAN+U+rVV10 (U = 1 eV on V)", "starting_structure": "a calculated one from the Materials Project"}, "values": {"electron_mass_mₑ": 30, "electron_masses_by_direction_mₑ": {"at 2° from b": 12, "along a": "over 50", "normal to the ab plane": "over 50"}, "electron_mass_within_layers_mₑ": 20, "electron_density_of_states_mass_mₑ": 16, "effective_density_of_conduction_states_at_300_K_per_cm3": 1.7e+21, "distance_to_the_next_conduction_band_of_its_spin_eV": 0.02, "hole_mass_mₑ": "over 50", "hole_masses_by_direction_mₑ": {"along a": "over 50", "at 2° from b": "over 50", "normal to the ab plane": "over 50"}, "hole_mass_within_layers_mₑ": "over 50", "hole_density_of_states_mass_mₑ": 17, "effective_density_of_valence_states_at_300_K_per_cm3": 1.8e+21, "distance_to_the_next_valence_band_of_its_spin_eV": 0.7}, "ground_state": {"method": "r²SCAN+U+rVV10", "program": "dft", "energy_above_hull_meV_per_atom": 49, "magnetic_order": "antiferromagnetic"}, "notes_on_the_results": {"notes": ["Electrons: 11.7 mₑ at 2° from b, 65 along a and over 36000 normal to the ab plane, with a harmonic mean of 29.7. Within the layers the mass runs from 11.7 mₑ at 2° from b to 65 along a, with a harmonic mean of 19.8, or 18.9 with the heavier counted as 50. Their density-of-states mass, with all bands and valleys, is 16.5 mₑ. At the edge's own wavevector, the next band of its spin lies 0.02 eV higher. Among the states within 0.1 eV of the edge, that vertical distance is no smaller.", "Holes: 140 mₑ along a, 2700 at 2° from b and over 100000 normal to the ab plane, with a harmonic mean of 400. Within the layers the mass runs from 140 mₑ along a to 2700 at 2° from b, with a harmonic mean of 270. Their density-of-states mass, with all bands and valleys, is 17.1 mₑ. At the edge's own wavevector, the next band of its spin lies 0.70 eV lower. Among the states within 0.1 eV of the edge, that vertical distance is no smaller.", "The gap of these bands, 0.62 eV, is well under HSE06's, 2.23, but HSE06 can overstate the gaps of such compounds, so either may be the nearer.", "The magnetic cell is twice as large as the crystal's primitive cell. That folds the bands, so the next band can be the same one, brought from another wavevector.", "A check of the slopes at some points suggests that the interpolation makes the electrons about 8% too heavy.", "The remaining notes are on the crystal's structure and ground state.", "Another structure of this formula, one from the Materials Project in space group P1 too but with its atoms arranged differently, lies 10 meV per atom below the crystal."], "on_the_method": {"known_error": "We have no test on magnets or on bands as narrow as its electrons' and holes', whose masses depend strongly on the functional and the U, and whose real carriers often hop as small polarons."}}, "run_times": {"this_property": ["r²SCAN+U+rVV10 single point with band energies, 6 runs (62 atoms, 60 k-points, spin-polarised): from 2.3 min (bands at 2 k-points) to 14 min (bands at 320 k-points) on 16 vCPUs (AMD EPYC), summing to 51 min.", "BoltzTraP2, band interpolation and Boltzmann transport (62 atoms, 22 bands, 544 irreducible k-points): 5 s on 4 vCPUs (Intel Xeon).", "Together these used 14 vCPU-hours."]}}